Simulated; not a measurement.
{"formula": "CaV4O8", "space_group": "Cm", "property": "lattice thermal conductivity", "of": {"temperature_K": 300}, "method": {"name": "harmonic phonons by finite displacements in r²SCAN+U", "program": "Our DFT code for the forces and phonopy 4.13 for the interpolation, with our own scripts for the force constants and sums", "known_error": "In our tests of r²SCAN, 11 of 136 crystals with a measured structure had an imaginary mode, and in 7 crystals whose lowest mode was at 20i to 73i cm⁻¹, VASP's lay within 9 cm⁻¹ of it."}, "notes": ["Wavevectors q are in the reciprocal axes of the conventional cell.", "The remaining notes are on the crystal's structure and ground state.", "In our tests on oxides, the gap in r²SCAN with a U missed measured ones by 0.5 eV on average, and was about as often too wide as too narrow.", "r²SCAN+U can choose the wrong magnetic order, or give one to a crystal that really has none."], "caution": "The crystal's structure or ground state is in some doubt; see the notes after the results.", "structure": {"cell": {"a": 13.372, "b": 3.05, "c": 9.627, "beta": 132.2}, "sites": [["Ca", "2a", 0, 0, 0], ["V", "2a", 0.0711, 0, 0.7315], ["V", "2a", 0.2614, 0, 0.4063], ["V", "2a", 0.576, 0, 0.421], ["V", "2a", 0.7708, 0, 0.0886], ["O", "2a", 0.2099, 0, 0.5372], ["O", "2a", 0.2714, 0, 0.9575], ["O", "2a", 0.2433, 0, 0.1955], ["O", "2a", 0.5843, 0, 0.6204], ["O", "2a", 0.5657, 0, 0.8818], ["O", "2a", 0.6105, 0, 0.247], ["O", "2a", 0.8758, 0, 0.529], ["O", "2a", 0.9507, 0, 0.282]], "relaxed_in": "r²SCAN+U (U = 1 eV on V)", "starting_structure": "a calculated one from the Materials Project"}, "values": {"conductivity_W_per_m_K": null}, "ground_state": {"method": "r²SCAN+U", "program": "our DFT code", "energy_above_hull_meV_per_atom": 99, "magnetic_order": "antiferromagnetic", "kind_of_order_is_decided_in_this_method": false}, "notes_on_the_results": {"notes": ["No conductivity was calculated, since the Boltzmann equation needs every phonon to be real.", "There are imaginary modes at 1 of the 14 wavevectors that were calculated. The lowest calculated mode is 33i cm⁻¹ at the zone-boundary point q = (1, 0, 0). It has 44% of its kinetic energy on V, 32% on O and 24% on Ca. So the crystal would distort at 0 K, unless zero-point motion prevents it. Heat can make such a structure stable, which harmonic phonons can't show.", "The remaining notes are on the crystal's structure and ground state.", "The crystal's relaxation moved far from the starting structure."]}, "run_times": {"this_property": ["Our DFT code, r²SCAN+U single point, 209 runs (spin-polarised): from 44 s (26 atoms, 240 k-points) to 9.8 min (52 atoms, 120 k-points) on 16 vCPUs, summing to 14 h.", "Our DFT code, r²SCAN+U single point, 248 runs (104 atoms, 60 k-points, spin-polarised): 4.1 to 20 min each on 32 vCPUs (Intel Xeon), summing to 35 h.", "Our DFT code, PBEsol+U single point, 2 runs (26 atoms, 48 k-points, spin-polarised): 28 to 32 s each on 4 vCPUs (AMD EPYC).", "Our DFT code, PBEsol+U single point, 2 runs (26 atoms, spin-polarised): 43 s (144 k-points) and 49 s (160 k-points) on 16 vCPUs (AMD EPYC).", "Our DFT code, PBEsol+U search for the lowest filling of the orbitals (26 atoms, 12 k-points, spin-polarised, light settings): 81 s on 4 vCPUs (AMD EPYC).", "Our DFT code, PBEsol+U relaxation (26 atoms, 80 k-points, spin-polarised, 10 steps): 62 s on 16 vCPUs (AMD EPYC).", "Our DFT code, PBEsol+U single point with band energies, 2 runs (26 atoms, 144 k-points, spin-polarised): 39 s (bands at 30 k-points) and 84 s (bands at 115 k-points) on 16 vCPUs (AMD EPYC).", "Our DFT code, PBEsol+U DFPT permittivity and Born charges with their ground state (26 atoms, 144 k-points, further k-points of its own for the field's response, spin-polarised): 5.6 min on 16 vCPUs (Intel Xeon).", "phonopy, phonon spectrum and thermal properties from given force constants (13 atoms): 7 s on 4 vCPUs (AMD EPYC).", "phonopy, phonon density of states from given force constants (13 atoms): 5 s on 4 vCPUs (AMD EPYC).", "Together these used 1350 vCPU-hours."]}}